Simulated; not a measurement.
{"subject": "A step of wet etching: the Si–O bond of Si(NH₂)₂(OH)–OSiH₃, attacked in water by H₃PO₄, with 3 further water molecules", "context": "The cluster is a free molecule that stands for one site of silicon oxynitride, with no lattice to hold it. The etchant is met in hot phosphoric acid. Clusters and etchants are crossed systematically, so this needn't be a workable etch, and one step's rate isn't a film's etch rate.", "cluster_smiles": "N[Si:1](N)(O)[O:2][SiH3]", "etchant_smiles": "[OH:3]P(O)(O)=O", "numbered_atoms": "1 is the centre, 2 leaves it, and 3 or an atom like it attacks. Protons on N, O, S and halogens are free to move, so the names are of the starting forms.", "total_charge": 0, "method": {"search": "A learned potential (OrbMol-v2), with a correction for the solvent that we fitted to DFT, searched at random for the complexes, intermediates and saddles, with protons passing directly or by way of the other molecules. It kept only paths on which the named etchant breaks the named bond, though a water may bind the centre too, and which leave the cluster's other bonds whole. So an attack by another of the molecules, on another bond or on a capping group may be faster. Most of that search ran on a quicker network that we taught to copy the potential, which then refined the lowest. All structures are closed shells, so no path by way of radicals, or of the solid's own electrons and holes, was searched.", "structures_and_vibrations": "B3LYP-D4 in PySCF, in a C-PCM continuum of water with SMD's radii (but at least 2 Å for metals), then converged the lowest candidates, followed each saddle downhill to both its ends by relaxations in short steps, and gave the vibrations, by differences of its forces. Its basis is def2-SVP on H to F, and def2-TZVP on heavier atoms without the main groups' f functions, with diffuse functions on N, chalcogens and halogens. Every structure, vibration and energy here is from DFT or beyond. ", "energies": "Final energies are single points by PySCF, in the def2-TZVPD basis with density fitting, in SMD's continuum of water at 25 °C, with SMD18's radii for Br and I and at least 2 Å for each metal. Elements past Kr have def2's scalar-relativistic core potentials, and there is no other relativity, no spin–orbit coupling and no counterpoise correction. The second continuum is C-PCM, with 1.2 times the van der Waals radii (1.32 Å for H, and at least 2.4 Å for metals) and no surface tensions. The values in a vacuum are on the same structures. There most ions with two or more negative charges don't bind their last electrons, which only the basis holds in. CCSD(T) is a composite estimate of its basis limit in a vacuum, with ωB97M-V's solvation energy added: Hartree–Fock in quadruple zeta, MP2's correlation extrapolated from triple and quadruple zeta (both by PySCF), and Psi4's DLPNO-CCSD(T) less its local MP2 in triple zeta, with its normal cut-offs, but for a tight one on pairs and looser ones on triples. The bases are jun-cc-pV(n+d)Z for H, B to F and Al to Cl, cc-pwCVnZ for the d block, and aug-cc-pwCVnZ less its highest diffuse shell for the heavier p block, with core potentials from Cu on. The d block's outer cores and the heavier p block's d shells are correlated, and other cores are frozen. On 14 small reactions of ours, the local approximation was 0.014 eV (0.6% of their mean size) from canonical CCSD(T) on average, and at most 0.04 eV (3%), and bound every complex a little too weakly.", "charges_and_bond_orders": "Charges, Wiberg's bond orders (both in intrinsic atomic orbitals) and frontier levels are ωB97M-V's in SMD. Atoms are numbered by their lines in that point's own structure, and angles are in degrees.", "free_energies": "A free energy adds to each method's energy the zero-point and thermal terms of a rigid rotor and harmonic oscillator, with Grimme's free-rotor entropy for soft modes, at 1 mol/L. Each state is the lowest arrangement that was found for it, with no symmetry number or entropy of conformers, so values are for one bond. Changes of conformer and of hydrogen bonds, the moves of protons away from an intermediate's centre or within the reactants' and products' complexes, and a metal's uptake of water are all taken to be fast.", "barriers_and_rates": "The barrier is the largest rise in free energy along the path, from the separate reactants, their complex, or any intermediate that is reached before that rise's top. B3LYP-D4, with estimated thermal terms, judges which minima off the path are so reached. But where such a minimum seemed deep enough to raise the barrier, and its way in lay within about 30 kJ/mol of that top, ωB97M-V at 25 °C settles it for all methods. Every method's barrier is along the path that is lowest by ωB97M-V, which needn't be its own lowest. Rates are Eyring's, with no tunnelling or recrossing. The continuum is that of pure water at 25 °C at every temperature, which is a rough stand-in for a hot or concentrated bath, and its own entropy is counted in the energy. Bringing molecules together costs a gas's entropy here, so a barrier from the separate reactants probably grows too fast with temperature, by roughly 15 kJ/mol in 100 K, and these rates give no reliable activation energy."}, "known_errors": "These calculations missed their check against measurements, in every method. On 31 measured rates of molecules in water, ωB97M-V's barriers are 13 kJ/mol (17%) off on average, which is over a hundredfold in rate. It orders 49 of 53 clearly different pairs of molecules' rates rightly, but its differences are about as far off as the measured ones are large. Against 19 etch rates of Si, Ge and their compounds, each taken as one site's barrier, it's 27 kJ/mol (30%) off, and orders only 16 of 21 clear pairs rightly, so it doesn't predict selectivities. Its 22 activation energies are 30 kJ/mol (51%) too low on average. No molecule tested an oxidation, fluoride's attack on Si, or any bond of Si or Ge but Si–O, and nothing tested HfO₂, ZrO₂, a low-k film or any III–V compound but AlN. For Si–O bonds, ωB97M-V's barriers are 13 kJ/mol (19%) too high on average for four methylsiloxanes with H₃O⁺ and OH⁻, but 30 (30%) too low against six etch rates of silica. In our own tests, three new searches in place of the one, with an earlier and less thorough way of following them up, moved 102 barriers by 4 kJ/mol (6%) on average, 13 of them by over 10, and by at most 26. Converging and vibrating the structures again in a triple-zeta basis on every atom moved 21 smaller cases' barriers by 1.2 kJ/mol (1.4%) on average, and by at most 4. The forces leave out the grid's response. Adding it, on a finer grid, moved 34 structures' free energies by 0.3 kJ/mol on average (0.4% of a typical barrier), and by at most 3.", "separate_reactants": {"about": "The zero of every level is the cluster alone at 1 mol/L, and the etchant together with its waters at 1 mol/L, each in the continuum.", "cluster": {"centre": "Si2", "centre's_charge": 1.85, "centre's_neighbours": [{"atoms": "Si2–O5", "group": "O(Si), which leaves", "length_ang": 1.643, "bond_order": 0.69, "charge": -1.02, "hydrogen_bonds_accepted": 0}, {"atoms": "Si2–N1", "group": "NH₂", "length_ang": 1.702, "bond_order": 0.82, "charge": -1.06, "hydrogen_bonds_accepted": 0, "angle_from_the_leaving_atom": 107}, {"atoms": "Si2–N3", "group": "NH₂", "length_ang": 1.7, "bond_order": 0.83, "charge": -1.06, "hydrogen_bonds_accepted": 0, "angle_from_the_leaving_atom": 117}, {"atoms": "Si2–O4", "group": "OH", "length_ang": 1.658, "bond_order": 0.72, "charge": -0.92, "hydrogen_bonds_accepted": 0, "angle_from_the_leaving_atom": 101}], "highest_filled_eV": -9.888, "lowest_empty_eV": 0.752}, "etchant_with_its_waters": {"molecules": "H₃PO₄ + 3 H₂O", "highest_filled_eV": -11.023, "imaginary_modes_counted_as_real_per_cm": ["14i"]}}, "mechanism": "associative: the centre takes a new group, and the bond breaks afterwards", "lowest_path_found": [{"point": "the reactants' complex", "molecules": "Si₂H₉N₂O₂⁺ + H₂PO₄⁻ + 3 H₂O", "free_energy_at_25_C_kJ_per_mol": {"ωB97M-V": -10.2, "PBE0-D3(BJ)": -20.2, "r²SCAN-D4": -21.1, "LC-ωPBE-D3(BJ)": -15.3, "ωB97M-V in C-PCM": -9.9}, "energy_without_thermal_terms_by_ωB97M-V_kJ_per_mol": -82.2, "centre": "Si2", "centre's_charge": 1.89, "centre's_neighbours": [{"atoms": "Si2–O5", "group": "O(Si), which leaves", "length_ang": 1.612, "bond_order": 0.75, "charge": -1.01, "hydrogen_bonds_accepted": 0}, {"atoms": "Si2–N1", "group": "NH₂", "length_ang": 1.676, "bond_order": 0.88, "charge": -1.05, "hydrogen_bonds_accepted": 0, "angle_from_the_leaving_atom": 112}, {"atoms": "Si2–N3", "group": "NH₃", "length_ang": 1.836, "bond_order": 0.53, "charge": -0.81, "hydrogen_bonds_accepted": 0, "angle_from_the_leaving_atom": 100}, {"atoms": "Si2–O4", "group": "OH", "length_ang": 1.61, "bond_order": 0.83, "charge": -0.93, "hydrogen_bonds_accepted": 0, "angle_from_the_leaving_atom": 117}]}, {"point": "saddle 1", "what": "Between the two ends of its descents, Si2–O11 forms, H23 moves from O11 to O12, H26 moves from O12 to O13 and H28 moves from O13 to O7.", "unstable_mode_per_cm": "667i", "that_mode_mostly_changes": ["O12–H23", "O11–H23"], "free_energy_at_25_C_kJ_per_mol": {"ωB97M-V": 11.1, "PBE0-D3(BJ)": 0.1, "r²SCAN-D4": -6.5, "LC-ωPBE-D3(BJ)": 2.0, "ωB97M-V in C-PCM": 20.8}, "energy_without_thermal_terms_by_ωB97M-V_kJ_per_mol": -68.0, "centre": "Si2", "centre's_charge": 1.81, "centre's_neighbours": [{"atoms": "Si2–O5", "group": "O(Si), which leaves", "length_ang": 1.65, "bond_order": 0.69, "charge": -1.02, "hydrogen_bonds_accepted": 0}, {"atoms": "Si2–N1", "group": "NH₂", "length_ang": 1.726, "bond_order": 0.79, "charge": -1.01, "hydrogen_bonds_accepted": 1, "angle_from_the_leaving_atom": 121}, {"atoms": "Si2–N3", "group": "NH₃", "length_ang": 1.941, "bond_order": 0.45, "charge": -0.77, "hydrogen_bonds_accepted": 0, "angle_from_the_leaving_atom": 90}, {"atoms": "Si2–O4", "group": "OH", "length_ang": 1.64, "bond_order": 0.78, "charge": -0.94, "hydrogen_bonds_accepted": 0, "angle_from_the_leaving_atom": 117}, {"atoms": "Si2–O11", "group": "OH(P)", "length_ang": 1.96, "bond_order": 0.38, "charge": -0.87, "hydrogen_bonds_accepted": 0, "angle_from_the_leaving_atom": 89}], "other_changing_bonds": [{"atoms": "O11–H23", "length_ang": 1.193, "bond_order": 0.43}, {"atoms": "O12–H23", "length_ang": 1.233, "bond_order": 0.4}]}, {"point": "intermediate 1", "what": "an adduct", "molecules": "Si₂H₁₁PN₂O₆ + 3 H₂O", "free_energy_at_25_C_kJ_per_mol": {"ωB97M-V": -30.7, "PBE0-D3(BJ)": -35.5, "r²SCAN-D4": -39.5, "LC-ωPBE-D3(BJ)": -35.9, "ωB97M-V in C-PCM": -28.0}, "energy_without_thermal_terms_by_ωB97M-V_kJ_per_mol": -116.7, "centre": "Si2", "centre's_charge": 1.81, "centre's_neighbours": [{"atoms": "Si2–O5", "group": "O(Si), which leaves", "length_ang": 1.66, "bond_order": 0.68, "charge": -1.02, "hydrogen_bonds_accepted": 0}, {"atoms": "Si2–N1", "group": "NH₂", "length_ang": 1.736, "bond_order": 0.77, "charge": -1.01, "hydrogen_bonds_accepted": 1, "angle_from_the_leaving_atom": 122}, {"atoms": "Si2–N3", "group": "NH₃", "length_ang": 1.97, "bond_order": 0.43, "charge": -0.76, "hydrogen_bonds_accepted": 0, "angle_from_the_leaving_atom": 88}, {"atoms": "Si2–O4", "group": "OH", "length_ang": 1.657, "bond_order": 0.75, "charge": -0.93, "hydrogen_bonds_accepted": 0, "angle_from_the_leaving_atom": 117}, {"atoms": "Si2–O11", "group": "O(P)", "length_ang": 1.841, "bond_order": 0.46, "charge": -0.96, "hydrogen_bonds_accepted": 1, "angle_from_the_leaving_atom": 91}]}, {"point": "saddle 2", "what": "Between the two ends of its descents, H26 moves from O14 to N1 and H30 moves from O10 to O14.", "unstable_mode_per_cm": "571i", "that_mode_mostly_changes": ["O10–H30", "N1–H26", "O14–H30", "O14–H26"], "free_energy_at_25_C_kJ_per_mol": {"ωB97M-V": -13.8, "PBE0-D3(BJ)": -25.5, "r²SCAN-D4": -31.6, "LC-ωPBE-D3(BJ)": -23.4, "ωB97M-V in C-PCM": -9.4}, "energy_without_thermal_terms_by_ωB97M-V_kJ_per_mol": -84.9, "centre": "Si2", "centre's_charge": 1.82, "centre's_neighbours": [{"atoms": "Si2–O5", "group": "O(Si), which leaves", "length_ang": 1.662, "bond_order": 0.68, "charge": -1.02, "hydrogen_bonds_accepted": 0}, {"atoms": "Si2–N1", "group": "NH₂", "length_ang": 1.772, "bond_order": 0.68, "charge": -0.96, "hydrogen_bonds_accepted": 1, "angle_from_the_leaving_atom": 118}, {"atoms": "Si2–N3", "group": "NH₃", "length_ang": 1.99, "bond_order": 0.41, "charge": -0.77, "hydrogen_bonds_accepted": 0, "angle_from_the_leaving_atom": 87}, {"atoms": "Si2–O4", "group": "OH", "length_ang": 1.653, "bond_order": 0.76, "charge": -0.93, "hydrogen_bonds_accepted": 0, "angle_from_the_leaving_atom": 120}, {"atoms": "Si2–O9", "group": "O(P)", "length_ang": 1.77, "bond_order": 0.52, "charge": -0.98, "hydrogen_bonds_accepted": 0, "angle_from_the_leaving_atom": 92}], "other_changing_bonds": [{"atoms": "N1–H26", "length_ang": 1.46, "bond_order": 0.29}, {"atoms": "O10–H30", "length_ang": 1.294, "bond_order": 0.34}, {"atoms": "O14–H26", "length_ang": 1.101, "bond_order": 0.55}, {"atoms": "O14–H30", "length_ang": 1.13, "bond_order": 0.5}]}, {"point": "intermediate 2", "what": "an adduct", "molecules": "Si₂H₁₁PN₂O₆ + 3 H₂O", "free_energy_at_25_C_kJ_per_mol": {"ωB97M-V": -56.4, "PBE0-D3(BJ)": -63.6, "r²SCAN-D4": -65.1, "LC-ωPBE-D3(BJ)": -64.6, "ωB97M-V in C-PCM": -49.2}, "energy_without_thermal_terms_by_ωB97M-V_kJ_per_mol": -146.9, "centre": "Si2", "centre's_charge": 1.86, "centre's_neighbours": [{"atoms": "Si2–O5", "group": "O(Si), which leaves", "length_ang": 1.637, "bond_order": 0.7, "charge": -1.02, "hydrogen_bonds_accepted": 0}, {"atoms": "Si2–N1", "group": "NH₃", "length_ang": 1.925, "bond_order": 0.47, "charge": -0.77, "hydrogen_bonds_accepted": 0, "angle_from_the_leaving_atom": 91}, {"atoms": "Si2–N3", "group": "NH₃", "length_ang": 1.953, "bond_order": 0.46, "charge": -0.77, "hydrogen_bonds_accepted": 0, "angle_from_the_leaving_atom": 90}, {"atoms": "Si2–O4", "group": "OH", "length_ang": 1.655, "bond_order": 0.75, "charge": -0.9, "hydrogen_bonds_accepted": 0, "angle_from_the_leaving_atom": 122}, {"atoms": "Si2–O10", "group": "O(P)", "length_ang": 1.662, "bond_order": 0.65, "charge": -0.99, "hydrogen_bonds_accepted": 0, "angle_from_the_leaving_atom": 120}]}, {"point": "saddle 3", "what": "Between the two ends of its descents, Si2–O9 forms.", "unstable_mode_per_cm": "158i", "that_mode_mostly_changes": ["Si2–O9"], "free_energy_at_25_C_kJ_per_mol": {"ωB97M-V": -27.8, "PBE0-D3(BJ)": -30.2, "r²SCAN-D4": -34.8, "LC-ωPBE-D3(BJ)": -34.7, "ωB97M-V in C-PCM": -16.1}, "energy_without_thermal_terms_by_ωB97M-V_kJ_per_mol": -119.8, "centre": "Si2", "centre's_charge": 1.81, "centre's_neighbours": [{"atoms": "Si2–O5", "group": "O(Si), which leaves", "length_ang": 1.665, "bond_order": 0.65, "charge": -1.03, "hydrogen_bonds_accepted": 0}, {"atoms": "Si2–N1", "group": "NH₃", "length_ang": 1.92, "bond_order": 0.48, "charge": -0.74, "hydrogen_bonds_accepted": 0, "angle_from_the_leaving_atom": 94}, {"atoms": "Si2–N3", "group": "NH₃", "length_ang": 1.939, "bond_order": 0.47, "charge": -0.76, "hydrogen_bonds_accepted": 0, "angle_from_the_leaving_atom": 93}, {"atoms": "Si2–O4", "group": "OH", "length_ang": 1.695, "bond_order": 0.66, "charge": -0.88, "hydrogen_bonds_accepted": 1, "angle_from_the_leaving_atom": 105}, {"atoms": "Si2–O9", "group": "O(P)", "length_ang": 2.3, "bond_order": 0.21, "charge": -1.04, "hydrogen_bonds_accepted": 1, "angle_from_the_leaving_atom": 168}, {"atoms": "Si2–O10", "group": "O(P)", "length_ang": 1.738, "bond_order": 0.58, "charge": -1.0, "hydrogen_bonds_accepted": 0, "angle_from_the_leaving_atom": 99}]}, {"point": "intermediate 3", "what": "an adduct", "molecules": "Si₂H₁₁PN₂O₆ + 3 H₂O", "free_energy_at_25_C_kJ_per_mol": {"ωB97M-V": -46.3, "PBE0-D3(BJ)": -49.4, "r²SCAN-D4": -52.3, "LC-ωPBE-D3(BJ)": -55.1, "ωB97M-V in C-PCM": -40.3}, "energy_without_thermal_terms_by_ωB97M-V_kJ_per_mol": -138.1, "centre": "Si2", "centre's_charge": 1.79, "centre's_neighbours": [{"atoms": "Si2–O5", "group": "O(Si), which leaves", "length_ang": 1.696, "bond_order": 0.61, "charge": -1.03, "hydrogen_bonds_accepted": 0}, {"atoms": "Si2–N1", "group": "NH₃", "length_ang": 1.954, "bond_order": 0.45, "charge": -0.75, "hydrogen_bonds_accepted": 0, "angle_from_the_leaving_atom": 90}, {"atoms": "Si2–N3", "group": "NH₃", "length_ang": 1.943, "bond_order": 0.46, "charge": -0.74, "hydrogen_bonds_accepted": 0, "angle_from_the_leaving_atom": 90}, {"atoms": "Si2–O4", "group": "OH", "length_ang": 1.713, "bond_order": 0.61, "charge": -0.9, "hydrogen_bonds_accepted": 1, "angle_from_the_leaving_atom": 98}, {"atoms": "Si2–O9", "group": "O(P)", "length_ang": 1.85, "bond_order": 0.46, "charge": -0.99, "hydrogen_bonds_accepted": 1, "angle_from_the_leaving_atom": 171}, {"atoms": "Si2–O10", "group": "O(P)", "length_ang": 1.847, "bond_order": 0.47, "charge": -1.01, "hydrogen_bonds_accepted": 0, "angle_from_the_leaving_atom": 94}]}, {"point": "saddle 4", "what": "Between the two ends of its descents, H23 moves from O7 to O12 and H27 moves from O12 to O5.", "unstable_mode_per_cm": "608i", "that_mode_mostly_changes": ["O12–H27", "O5–H27"], "free_energy_at_25_C_kJ_per_mol": {"ωB97M-V": -5.1, "PBE0-D3(BJ)": -12.6, "r²SCAN-D4": -18.0, "LC-ωPBE-D3(BJ)": -18.4, "ωB97M-V in C-PCM": 6.1}, "energy_without_thermal_terms_by_ωB97M-V_kJ_per_mol": -92.7, "note": "By ωB97M-V, with the thermal terms, it lies under a neighbouring minimum, and so is no barrier from that side.", "centre": "Si2", "centre's_charge": 1.78, "centre's_neighbours": [{"atoms": "Si2–O5", "group": "OH(Si), which leaves", "length_ang": 1.834, "bond_order": 0.46, "charge": -0.89, "hydrogen_bonds_accepted": 0}, {"atoms": "Si2–N1", "group": "NH₃", "length_ang": 1.959, "bond_order": 0.46, "charge": -0.76, "hydrogen_bonds_accepted": 0, "angle_from_the_leaving_atom": 175}, {"atoms": "Si2–N3", "group": "NH₃", "length_ang": 1.919, "bond_order": 0.48, "charge": -0.76, "hydrogen_bonds_accepted": 0, "angle_from_the_leaving_atom": 88}, {"atoms": "Si2–O4", "group": "OH", "length_ang": 1.702, "bond_order": 0.63, "charge": -0.91, "hydrogen_bonds_accepted": 0, "angle_from_the_leaving_atom": 89}, {"atoms": "Si2–O9", "group": "O(P)", "length_ang": 1.789, "bond_order": 0.51, "charge": -1.0, "hydrogen_bonds_accepted": 1, "angle_from_the_leaving_atom": 90}, {"atoms": "Si2–O10", "group": "O(P)", "length_ang": 1.789, "bond_order": 0.53, "charge": -1.02, "hydrogen_bonds_accepted": 0, "angle_from_the_leaving_atom": 94}], "other_changing_bonds": [{"atoms": "O5–H27", "length_ang": 1.195, "bond_order": 0.42}, {"atoms": "O7–H23", "length_ang": 1.553, "bond_order": 0.18}, {"atoms": "O12–H23", "length_ang": 1.025, "bond_order": 0.66}, {"atoms": "O12–H27", "length_ang": 1.226, "bond_order": 0.4}]}, {"point": "intermediate 4", "what": "an adduct", "molecules": "Si₂H₁₁PN₂O₆ + 3 H₂O", "free_energy_at_25_C_kJ_per_mol": {"ωB97M-V": -3.1, "PBE0-D3(BJ)": -8.3, "r²SCAN-D4": -12.3, "LC-ωPBE-D3(BJ)": -14.8, "ωB97M-V in C-PCM": 5.8}, "energy_without_thermal_terms_by_ωB97M-V_kJ_per_mol": -96.5, "centre": "Si2", "centre's_charge": 1.78, "centre's_neighbours": [{"atoms": "Si2–O5", "group": "OH(Si), which leaves", "length_ang": 1.881, "bond_order": 0.42, "charge": -0.85, "hydrogen_bonds_accepted": 0}, {"atoms": "Si2–N1", "group": "NH₃", "length_ang": 1.917, "bond_order": 0.48, "charge": -0.76, "hydrogen_bonds_accepted": 0, "angle_from_the_leaving_atom": 87}, {"atoms": "Si2–N3", "group": "NH₃", "length_ang": 1.939, "bond_order": 0.47, "charge": -0.76, "hydrogen_bonds_accepted": 0, "angle_from_the_leaving_atom": 174}, {"atoms": "Si2–O4", "group": "OH", "length_ang": 1.697, "bond_order": 0.64, "charge": -0.91, "hydrogen_bonds_accepted": 0, "angle_from_the_leaving_atom": 87}, {"atoms": "Si2–O9", "group": "O(P)", "length_ang": 1.783, "bond_order": 0.52, "charge": -1.0, "hydrogen_bonds_accepted": 1, "angle_from_the_leaving_atom": 90}, {"atoms": "Si2–O10", "group": "O(P)", "length_ang": 1.778, "bond_order": 0.54, "charge": -1.02, "hydrogen_bonds_accepted": 0, "angle_from_the_leaving_atom": 93}]}, {"point": "saddle 5", "what": "Between the two ends of its descents, Si2–O5 breaks.", "unstable_mode_per_cm": "71i", "that_mode_mostly_changes": ["Si2–O5"], "free_energy_at_25_C_kJ_per_mol": {"ωB97M-V": 16.0, "PBE0-D3(BJ)": 13.0, "r²SCAN-D4": 9.6, "LC-ωPBE-D3(BJ)": 11.0, "ωB97M-V in C-PCM": 20.0}, "energy_without_thermal_terms_by_ωB97M-V_kJ_per_mol": -74.1, "centre": "Si2", "centre's_charge": 1.82, "centre's_neighbours": [{"atoms": "Si2–O5", "group": "OH(Si), which leaves", "length_ang": 2.709, "bond_order": 0.09, "charge": -0.9, "hydrogen_bonds_accepted": 0}, {"atoms": "Si2–N1", "group": "NH₃", "length_ang": 1.876, "bond_order": 0.51, "charge": -0.78, "hydrogen_bonds_accepted": 0, "angle_from_the_leaving_atom": 75}, {"atoms": "Si2–N3", "group": "NH₃", "length_ang": 1.865, "bond_order": 0.53, "charge": -0.78, "hydrogen_bonds_accepted": 0, "angle_from_the_leaving_atom": 169}, {"atoms": "Si2–O4", "group": "OH", "length_ang": 1.656, "bond_order": 0.73, "charge": -0.89, "hydrogen_bonds_accepted": 0, "angle_from_the_leaving_atom": 77}, {"atoms": "Si2–O9", "group": "O(P)", "length_ang": 1.727, "bond_order": 0.61, "charge": -1.01, "hydrogen_bonds_accepted": 0, "angle_from_the_leaving_atom": 77}, {"atoms": "Si2–O10", "group": "O(P)", "length_ang": 1.771, "bond_order": 0.56, "charge": -1.02, "hydrogen_bonds_accepted": 0, "angle_from_the_leaving_atom": 96}]}, {"point": "the products' complex", "molecules": "SiH₇PN₂O₅ + SiH₄O + 3 H₂O", "free_energy_at_25_C_kJ_per_mol": {"ωB97M-V": 4.9, "PBE0-D3(BJ)": -5.5, "r²SCAN-D4": -6.6, "LC-ωPBE-D3(BJ)": 1.8, "ωB97M-V in C-PCM": 7.1}, "energy_without_thermal_terms_by_ωB97M-V_kJ_per_mol": -70.2, "centre": "Si2", "centre's_charge": 1.9, "centre's_neighbours": [{"atoms": "Si2–O5", "group": "OH(Si), which leaves", "length_ang": 3.913, "bond_order": 0, "charge": -0.9, "hydrogen_bonds_accepted": 2}, {"atoms": "Si2–N1", "group": "NH₂", "length_ang": 1.671, "bond_order": 0.9, "charge": -1.05, "hydrogen_bonds_accepted": 0}, {"atoms": "Si2–N3", "group": "NH₃", "length_ang": 1.834, "bond_order": 0.53, "charge": -0.81, "hydrogen_bonds_accepted": 0}, {"atoms": "Si2–O4", "group": "OH", "length_ang": 1.612, "bond_order": 0.83, "charge": -0.92, "hydrogen_bonds_accepted": 0}, {"atoms": "Si2–O11", "group": "O(P)", "length_ang": 1.626, "bond_order": 0.73, "charge": -0.98, "hydrogen_bonds_accepted": 0}]}], "another_path": {"mechanism": "associative: the centre takes a new group, and the bond breaks afterwards", "points": ["the reactants' complex", "saddle 1", "intermediate 1", {"point": "saddle 6", "what": "Between the two ends of its descents, H25 moves from O10 to O5.", "unstable_mode_per_cm": "336i", "that_mode_mostly_changes": ["O10–H25", "O5–H25"], "free_energy_at_25_C_kJ_per_mol": {"ωB97M-V": 10.7, "PBE0-D3(BJ)": 5.4, "r²SCAN-D4": 1.2, "LC-ωPBE-D3(BJ)": 4.7, "ωB97M-V in C-PCM": 15.6}, "energy_without_thermal_terms_by_ωB97M-V_kJ_per_mol": -66.7, "note": "By ωB97M-V, with the thermal terms, it lies under a neighbouring minimum, and so is no barrier from that side.", "centre": "Si2", "centre's_charge": 1.8, "centre's_neighbours": [{"atoms": "Si2–O5", "group": "OH(Si), which leaves", "length_ang": 1.906, "bond_order": 0.41, "charge": -0.88, "hydrogen_bonds_accepted": 0}, {"atoms": "Si2–N1", "group": "NH₂", "length_ang": 1.696, "bond_order": 0.87, "charge": -1.03, "hydrogen_bonds_accepted": 0, "angle_from_the_leaving_atom": 90}, {"atoms": "Si2–N3", "group": "NH₃", "length_ang": 1.929, "bond_order": 0.47, "charge": -0.77, "hydrogen_bonds_accepted": 0, "angle_from_the_leaving_atom": 177}, {"atoms": "Si2–O4", "group": "OH", "length_ang": 1.653, "bond_order": 0.73, "charge": -0.93, "hydrogen_bonds_accepted": 0, "angle_from_the_leaving_atom": 92}, {"atoms": "Si2–O11", "group": "O(P)", "length_ang": 1.689, "bond_order": 0.62, "charge": -0.99, "hydrogen_bonds_accepted": 0, "angle_from_the_leaving_atom": 89}], "other_changing_bonds": [{"atoms": "O5–H25", "length_ang": 1.129, "bond_order": 0.49}, {"atoms": "O10–H25", "length_ang": 1.302, "bond_order": 0.33}]}, {"point": "intermediate 5", "what": "an adduct", "molecules": "Si₂H₁₁PN₂O₆ + 3 H₂O", "free_energy_at_25_C_kJ_per_mol": {"ωB97M-V": 19.4, "PBE0-D3(BJ)": 14.1, "r²SCAN-D4": 9.5, "LC-ωPBE-D3(BJ)": 13.6, "ωB97M-V in C-PCM": 24.5}, "energy_without_thermal_terms_by_ωB97M-V_kJ_per_mol": -64.0, "centre": "Si2", "centre's_charge": 1.81, "centre's_neighbours": [{"atoms": "Si2–O5", "group": "OH(Si), which leaves", "length_ang": 1.942, "bond_order": 0.38, "charge": -0.85, "hydrogen_bonds_accepted": 0}, {"atoms": "Si2–N1", "group": "NH₃", "length_ang": 1.922, "bond_order": 0.47, "charge": -0.77, "hydrogen_bonds_accepted": 0, "angle_from_the_leaving_atom": 178}, {"atoms": "Si2–N3", "group": "NH₂", "length_ang": 1.702, "bond_order": 0.84, "charge": -1.03, "hydrogen_bonds_accepted": 0, "angle_from_the_leaving_atom": 88}, {"atoms": "Si2–O4", "group": "OH", "length_ang": 1.658, "bond_order": 0.74, "charge": -0.9, "hydrogen_bonds_accepted": 0, "angle_from_the_leaving_atom": 90}, {"atoms": "Si2–O10", "group": "O(P)", "length_ang": 1.659, "bond_order": 0.65, "charge": -0.99, "hydrogen_bonds_accepted": 0, "angle_from_the_leaving_atom": 89}]}, {"point": "saddle 7", "what": "Between the two ends of its descents, Si2–O5 breaks.", "unstable_mode_per_cm": "102i", "that_mode_mostly_changes": ["Si2–O5"], "free_energy_at_25_C_kJ_per_mol": {"ωB97M-V": 21.5, "PBE0-D3(BJ)": 19.2, "r²SCAN-D4": 15.2, "LC-ωPBE-D3(BJ)": 19.8, "ωB97M-V in C-PCM": 24.8}, "energy_without_thermal_terms_by_ωB97M-V_kJ_per_mol": -58.9, "centre": "Si2", "centre's_charge": 1.83, "centre's_neighbours": [{"atoms": "Si2–O5", "group": "OH(Si), which leaves", "length_ang": 2.308, "bond_order": 0.2, "charge": -0.87, "hydrogen_bonds_accepted": 0}, {"atoms": "Si2–N1", "group": "NH₂", "length_ang": 1.681, "bond_order": 0.89, "charge": -1.04, "hydrogen_bonds_accepted": 0, "angle_from_the_leaving_atom": 84}, {"atoms": "Si2–N3", "group": "NH₃", "length_ang": 1.875, "bond_order": 0.51, "charge": -0.78, "hydrogen_bonds_accepted": 0, "angle_from_the_leaving_atom": 176}, {"atoms": "Si2–O4", "group": "OH", "length_ang": 1.624, "bond_order": 0.79, "charge": -0.92, "hydrogen_bonds_accepted": 0, "angle_from_the_leaving_atom": 86}, {"atoms": "Si2–O11", "group": "O(P)", "length_ang": 1.65, "bond_order": 0.67, "charge": -0.99, "hydrogen_bonds_accepted": 0, "angle_from_the_leaving_atom": 82}]}, "the products' complex"]}, "net_reaction": {"about": "That bond's reaction with the neutral reagent, between separate molecules in the continuum with no explicit water, each at 1 mol/L but for water, which is pure. The form of N[Si](N)(O)OP(=O)(O)O that is used has NH₃(Si) and O(P) in place of the named form's NH₂(Si) and OH(P), since none was found that is clearly lower by ωB97M-V. Against eight measured equilibria, ωB97M-V's net reactions are 28 kJ/mol (109%) too favourable for the four in which HF replaces a borate's OH, and 6 (47%) off on average for the rest.", "smiles": "N[Si](N)(O)O[SiH3] + O=P(O)(O)O >> N[Si](N)(O)OP(=O)(O)O + O[SiH3]", "free_energy_at_25_C_kJ_per_mol": {"ωB97M-V": -16.9, "PBE0-D3(BJ)": -21.1, "r²SCAN-D4": -21.1, "LC-ωPBE-D3(BJ)": -21.5, "CCSD(T)": -15.9, "ωB97M-V in C-PCM": -6.4}, "energy_without_thermal_terms_by_ωB97M-V_kJ_per_mol": -26.8}, "other_saddles_or_held_points": {"about": "These are the structures' own B3LYP-D4 energies, with no thermal terms, above the reactants' complex. None is on the paths above.", "list": [{"between": ["the reactants' complex", "intermediate 2"], "is_a_saddle": true, "energy_kJ_per_mol": 32.6, "changing_bonds_ang": ["Si–O 1.92", "O–H 1.23", "O–H 1.19", "O–H 1.02", "O–H 1.56"]}, {"between": ["the products' complex", "intermediate 3"], "is_a_saddle": true, "energy_kJ_per_mol": 46.9, "changing_bonds_ang": ["Si–O 2.85"]}]}, "starts_in_the_search": 10052, "series": ["Si–OSiH₃, with OH or NH₂ on the centre, in which what changes is the number of NH₂ groups on the centre", "Si(NH₂)₂(OH)–OSiH₃ with each etchant"], "structures_ang": {"the separate cluster": ["N 0.724 0.107 1.628", "Si -0.572 0.125 0.525", "N -0.948 1.754 0.217", "O -1.983 -0.631 0.955", "O -0.111 -0.798 -0.753", "Si 1.092 -1.103 -1.828", "H 1.263 -0.742 1.788", "H 0.705 0.691 2.461", "H -1.824 2.013 -0.232", "H -0.217 2.435 0.027", "H -2.483 -0.242 1.688", "H 0.589 -2.088 -2.815", "H 2.276 -1.665 -1.131", "H 1.488 0.143 -2.530"], "the reactants' complex": ["N -0.262 -3.079 -3.182", "Si -0.092 -2.177 -1.779", "N -1.709 -1.726 -1.035", "O 0.652 -3.043 -0.643", "O 0.500 -0.708 -2.074", "Si 1.708 0.398 -2.283", "O 0.235 -0.197 3.379", "P 0.322 -0.544 1.828", "O 0.815 -1.959 1.711", "O 1.458 0.404 1.228", "O -1.001 -0.238 1.156", "O -1.514 2.012 -0.241", "O 0.587 2.935 1.160", "O -0.272 2.381 3.724", "H -0.489 -2.654 -4.077", "H -0.451 -4.078 -3.166", "H -2.289 -1.154 -1.661", "H -1.543 -1.158 -0.157", "H 0.734 -2.664 0.291", "H 2.939 -0.067 -1.604", "H 1.264 1.692 -1.728", "H 1.964 0.538 -3.736", "H 0.022 0.769 3.568", "H -2.272 -2.544 -0.774", "H 1.206 1.369 1.171", "H -1.381 1.169 0.268", "H -2.380 2.344 0.039", "H -0.198 2.792 0.568", "H 1.100 3.664 0.780", "H 0.063 2.732 2.865", "H 0.285 2.790 4.404"], "saddle 1": ["N -0.204 0.500 -2.021", "Si -1.054 0.825 -0.554", "N -2.510 1.670 -1.519", "O -0.834 2.221 0.277", "O -2.103 -0.275 0.089", "Si -2.362 -1.021 1.535", "O 1.994 -0.588 2.315", "P 1.639 0.463 1.310", "O 2.850 0.562 0.278", "O 1.240 1.822 1.813", "O 0.404 -0.076 0.396", "O 0.775 -2.339 -0.393", "O 2.269 -3.134 1.570", "O 2.187 2.040 -1.824", "H 0.433 -0.293 -2.062", "H -0.694 0.586 -2.910", "H -3.009 1.025 -2.141", "H -3.206 2.038 -0.863", "H -0.080 2.226 0.925", "H -3.811 -1.311 1.634", "H -1.953 -0.141 2.656", "H -1.604 -2.293 1.606", "H 0.559 -1.196 0.015", "H 2.660 1.165 -0.505", "H -2.207 2.465 -2.093", "H 1.320 -2.789 0.337", "H -0.057 -2.834 -0.471", "H 2.218 -2.212 1.948", "H 1.835 -3.708 2.220", "H 1.295 1.636 -1.986", "H 2.009 2.962 -1.583"], "intermediate 1": ["N -0.262 0.548 -1.985", "Si -1.072 0.917 -0.495", "N -2.514 1.809 -1.498", "O -0.843 2.370 0.266", "O -2.219 -0.099 0.144", "Si -2.336 -1.057 1.478", "O 1.752 -0.589 2.379", "P 1.471 0.503 1.297", "O 2.742 0.460 0.361", "O 1.236 1.831 1.936", "O 0.259 0.048 0.433", "O 0.754 -2.575 -0.594", "O 2.411 -2.929 1.522", "O 2.268 1.791 -1.843", "H 0.293 -0.306 -2.017", "H -0.757 0.656 -2.868", "H -3.030 1.169 -2.110", "H -3.200 2.212 -0.853", "H -0.137 2.382 0.951", "H -3.772 -1.377 1.657", "H -1.840 -0.355 2.686", "H -1.582 -2.322 1.302", "H 0.506 -1.689 -0.256", "H 2.627 0.996 -0.495", "H -2.180 2.581 -2.085", "H 1.818 -2.973 0.728", "H -0.065 -3.092 -0.551", "H 2.022 -1.523 2.057", "H 2.104 -3.630 2.117", "H 1.327 1.497 -1.986", "H 2.217 2.746 -1.678"], "saddle 2": ["N 0.386 0.819 -1.500", "Si -0.018 1.155 0.192", "N 0.087 3.101 -0.209", "O -1.579 1.467 0.636", "O 1.226 1.399 1.267", "Si 2.126 0.359 2.180", "O 0.418 -2.960 0.060", "P -0.772 -1.952 0.407", "O -0.067 -0.574 0.567", "O -1.762 -1.918 -0.761", "O -1.395 -2.415 1.693", "O 2.191 -1.703 -1.504", "O -2.930 -0.252 2.325", "O -1.647 -0.300 -2.558", "H 1.035 0.028 -1.598", "H 0.749 1.591 -2.060", "H -0.581 3.404 -0.925", "H 1.017 3.398 -0.519", "H -2.455 -1.110 2.183", "H 2.828 -0.637 1.334", "H 3.139 1.189 2.876", "H 1.306 -0.340 3.198", "H 2.960 -1.464 -0.961", "H 1.092 -2.566 -0.562", "H -0.128 3.645 0.632", "H -0.772 0.257 -2.190", "H 2.559 -2.170 -2.271", "H -3.841 -0.419 2.042", "H -2.060 0.793 1.174", "H -1.723 -1.094 -1.758", "H -1.391 -0.731 -3.391"], "intermediate 2": ["N 0.904 2.138 -1.632", "Si 0.714 1.365 0.121", "N 0.528 0.627 1.920", "O 1.080 2.862 0.724", "O 1.882 0.270 -0.218", "Si 2.478 -1.214 -0.571", "O -1.909 0.098 -2.310", "P -1.794 -0.137 -0.832", "O -3.071 -0.188 -0.042", "O -0.881 1.002 -0.173", "O -0.934 -1.471 -0.644", "O -0.662 -2.074 1.923", "O 0.352 0.175 -3.747", "O -3.176 -1.255 2.415", "H 0.223 2.885 -1.801", "H 1.831 2.555 -1.758", "H 1.401 0.669 2.456", "H 0.236 -0.364 1.915", "H 1.101 3.003 1.681", "H 3.957 -1.127 -0.528", "H 2.018 -2.212 0.423", "H 2.053 -1.635 -1.927", "H -1.577 -1.872 2.255", "H -0.505 0.064 -3.255", "H -0.180 1.121 2.474", "H 0.785 1.444 -2.393", "H -0.829 -1.774 0.305", "H 0.847 -0.640 -3.573", "H -3.245 -0.534 3.060", "H -0.449 -2.974 2.210", "H -3.178 -0.811 1.523"], "saddle 3": ["N -0.552 0.936 -0.794", "Si -0.006 -0.891 -0.568", "N 0.664 -2.658 -0.135", "O -1.137 -0.971 0.692", "O -0.825 -1.423 -1.915", "Si -2.320 -1.976 -2.301", "O 2.930 1.434 -0.417", "P 2.515 -0.069 -0.146", "O 1.508 -0.172 1.008", "O 1.516 -0.514 -1.319", "O 3.750 -0.898 -0.115", "O 0.552 1.888 2.507", "O 1.340 3.355 0.400", "O -2.118 1.103 2.228", "H -0.207 1.558 -0.057", "H -0.216 1.317 -1.684", "H 1.223 -2.678 0.724", "H 1.266 -3.012 -0.886", "H -1.092 -1.711 1.312", "H -2.642 -3.204 -1.531", "H -2.332 -2.289 -3.749", "H -3.352 -0.946 -2.013", "H 1.025 2.971 1.264", "H 1.849 4.148 0.629", "H -0.086 -3.347 -0.014", "H -1.573 1.029 -0.794", "H 0.940 1.109 2.038", "H 2.286 2.161 -0.135", "H -0.417 1.723 2.469", "H -1.841 0.352 1.651", "H -2.648 1.676 1.654"], "intermediate 3": ["N 0.303 -2.701 -0.090", "Si -0.267 -0.842 -0.284", "N -0.799 1.012 -0.518", "O -1.267 -0.988 1.100", "O -1.397 -1.314 -1.457", "Si -1.441 -1.538 -3.075", "O 2.658 1.286 -0.567", "P 2.196 -0.210 -0.428", "O 1.166 -0.333 0.769", "O 1.095 -0.564 -1.500", "O 3.383 -1.097 -0.405", "O 0.932 1.555 2.792", "O 1.247 3.110 0.624", "O -1.787 1.013 2.880", "H -0.511 -3.318 -0.033", "H 0.871 -3.035 -0.875", "H -1.810 1.106 -0.391", "H -0.588 1.355 -1.459", "H -2.128 -1.386 0.907", "H -2.807 -1.986 -3.439", "H -0.469 -2.576 -3.506", "H -1.142 -0.279 -3.806", "H 1.147 2.700 1.526", "H 1.722 3.946 0.753", "H -0.357 1.668 0.132", "H 0.851 -2.857 0.761", "H 1.114 0.810 2.176", "H 2.081 2.013 -0.148", "H -0.041 1.482 2.934", "H -1.640 0.292 2.216", "H -2.316 1.677 2.413"], "saddle 4": ["N -1.188 1.673 0.958", "Si -0.660 0.327 -0.363", "N 0.630 1.581 -1.030", "O -1.878 0.888 -1.410", "O -0.108 -0.821 -1.682", "Si -0.870 -0.937 -3.178", "O 0.047 -2.804 1.164", "P -0.404 -1.393 1.463", "O 0.581 -0.328 0.747", "O -1.606 -0.916 0.509", "O -0.646 -1.079 2.908", "O 1.356 -2.628 -1.024", "O 0.287 1.420 3.627", "O 2.554 1.119 1.946", "H -1.227 2.621 0.571", "H -2.139 1.468 1.281", "H 0.231 2.217 -1.728", "H 1.408 1.094 -1.486", "H -2.781 0.640 -1.167", "H -0.112 -2.012 -3.866", "H -0.728 0.317 -3.947", "H -2.282 -1.353 -3.062", "H 0.894 -2.853 -0.136", "H 1.243 -3.395 -1.609", "H 1.052 2.168 -0.301", "H -0.603 1.712 1.809", "H 0.649 -1.703 -1.407", "H 1.166 1.406 3.193", "H -0.057 0.508 3.475", "H 3.264 0.544 2.267", "H 1.926 0.519 1.478"], "intermediate 4": ["N -1.424 -0.704 1.467", "Si 0.241 -0.216 0.651", "N 0.799 -2.057 0.892", "O 0.918 0.247 2.137", "O -0.457 1.527 0.527", "Si -0.050 2.767 1.607", "O 0.662 0.992 -2.656", "P 0.913 -0.200 -1.774", "O -0.427 -0.610 -0.954", "O 1.630 0.180 -0.385", "O 1.565 -1.384 -2.431", "O -1.465 2.239 -1.624", "O -2.987 -0.051 -1.730", "O 3.162 -2.771 -0.738", "H -1.331 -0.865 2.476", "H -1.830 -1.556 1.065", "H 1.731 -2.242 0.479", "H 0.859 -2.315 1.882", "H 1.883 0.316 2.147", "H -0.704 3.958 1.015", "H 1.408 2.984 1.657", "H -0.624 2.502 2.940", "H -0.703 1.889 -2.165", "H -2.181 1.577 -1.775", "H 0.167 -2.730 0.446", "H -2.132 0.029 1.353", "H -0.944 1.838 -0.381", "H -3.203 -0.423 -2.598", "H -2.092 -0.403 -1.510", "H 3.966 -2.250 -0.596", "H 2.651 -2.270 -1.425"], "saddle 5": ["N -0.955 -0.264 1.547", "Si 0.602 -0.304 0.501", "N 0.826 -2.146 0.690", "O 1.502 0.301 1.753", "O -0.129 2.303 0.561", "Si 0.763 3.336 1.496", "O 0.847 1.171 -2.756", "P 0.820 -0.109 -1.978", "O -0.398 -0.161 -0.899", "O 1.854 -0.112 -0.737", "O 0.869 -1.382 -2.773", "O -2.624 -2.204 0.198", "O -0.840 3.048 -1.888", "O -0.660 -3.242 -1.523", "H -1.667 -0.925 1.172", "H -1.346 0.684 1.504", "H 1.813 -2.402 0.575", "H 0.540 -2.505 1.609", "H 2.425 0.501 1.538", "H 0.343 4.736 1.224", "H 2.216 3.222 1.213", "H 0.509 3.015 2.918", "H -2.986 -2.935 0.720", "H -2.008 -2.627 -0.441", "H 0.295 -2.687 -0.027", "H -0.801 -0.481 2.537", "H -0.430 2.627 -0.336", "H -0.512 3.927 -2.130", "H -0.205 2.403 -2.302", "H -0.536 -4.144 -1.854", "H -0.128 -2.646 -2.114"], "the products' complex": ["N 0.437 2.124 2.487", "Si 0.768 1.574 0.944", "N 1.480 -0.117 0.962", "O 1.872 2.497 0.219", "O -0.804 -2.000 0.689", "Si -0.588 -3.644 0.737", "O -2.778 0.891 -1.003", "P -1.225 0.838 -1.300", "O -0.889 1.820 -2.375", "O -0.763 -0.588 -1.496", "O -0.605 1.351 0.102", "O 2.002 -0.654 -1.789", "O -3.310 -0.770 0.979", "O 1.828 2.138 -2.423", "H 1.136 2.608 3.047", "H -0.320 1.745 3.051", "H 0.768 -0.834 1.192", "H 2.255 -0.219 1.628", "H 1.966 2.435 -0.775", "H 0.772 -4.008 0.266", "H -1.591 -4.337 -0.110", "H -0.755 -4.050 2.151", "H -3.052 0.274 -0.251", "H 1.840 -0.378 0.010", "H -0.790 -1.527 -0.204", "H 2.147 0.250 -2.137", "H 1.026 -0.764 -1.853", "H -3.407 -0.306 1.825", "H -2.452 -1.248 1.043", "H 0.847 2.113 -2.568", "H 2.186 2.787 -3.047"], "saddle 6": ["N 0.087 2.842 -0.881", "Si 0.468 1.335 -0.202", "N 2.243 1.919 0.275", "O 0.200 0.929 1.378", "O -1.240 0.675 -0.730", "Si -2.788 1.145 -0.287", "O 1.176 -2.174 -0.042", "P 0.866 -1.420 -1.416", "O 1.760 -1.950 -2.470", "O -0.651 -1.468 -1.672", "O 1.179 0.107 -1.119", "O 3.283 -0.649 1.323", "O -0.745 -1.648 1.726", "O -2.454 -2.778 -0.026", "H 0.730 3.628 -0.885", "H -0.740 3.021 -1.441", "H 2.747 1.114 0.688", "H 2.250 2.672 0.970", "H -0.299 0.102 1.556", "H -2.855 1.315 1.180", "H -3.700 0.072 -0.738", "H -3.112 2.423 -0.960", "H 0.485 -2.037 0.676", "H 2.796 2.244 -0.524", "H -1.103 -0.335 -1.217", "H 2.665 -1.259 0.875", "H 4.162 -0.933 1.031", "H -0.719 -2.068 2.599", "H -1.508 -2.053 1.238", "H -1.865 -2.409 -0.723", "H -3.317 -2.364 -0.181"], "intermediate 5": ["N 1.955 0.828 1.353", "Si 0.940 0.692 -0.273", "N -0.254 1.765 0.295", "O 2.305 1.140 -1.101", "O -0.037 0.579 -1.948", "Si -0.806 1.806 -2.821", "O -0.220 -3.086 -0.899", "P -0.220 -2.117 0.252", "O 0.132 -2.649 1.614", "O 0.813 -0.953 -0.107", "O -1.649 -1.410 0.272", "O 0.349 -0.599 3.333", "O 0.175 -1.647 -3.075", "O -2.184 -0.037 2.481", "H 2.835 0.310 1.277", "H 1.444 0.425 2.160", "H -0.201 2.164 1.228", "H -1.216 1.741 -0.027", "H 2.254 1.154 -2.066", "H -1.023 1.260 -4.177", "H -2.095 2.131 -2.173", "H 0.080 2.988 -2.848", "H 0.333 -1.439 2.798", "H -0.542 -1.792 -3.712", "H 0.043 -0.358 -2.439", "H 2.208 1.791 1.598", "H -1.867 -0.894 1.107", "H 0.008 -2.289 -2.319", "H -1.321 -0.164 2.948", "H 0.602 -0.851 4.234", "H -2.840 -0.489 3.034"], "saddle 7": ["N -1.228 2.532 -0.587", "Si -0.449 1.194 0.068", "N 1.137 2.050 0.584", "O -0.836 0.628 1.540", "O -2.317 0.058 -0.674", "Si -3.816 0.017 0.056", "O 0.950 -2.035 0.127", "P 0.449 -1.417 -1.269", "O 1.500 -1.570 -2.324", "O -0.925 -1.968 -1.528", "O 0.318 0.145 -0.950", "O 3.784 -0.266 -1.575", "O 2.824 -0.329 0.957", "O -1.053 -1.981 2.056", "H -0.794 3.451 -0.618", "H -2.109 2.491 -1.087", "H 1.822 1.330 0.886", "H 1.014 2.704 1.366", "H -0.996 -0.339 1.721", "H -3.833 -0.961 1.170", "H -4.843 -0.363 -0.943", "H -4.071 1.381 0.564", "H 1.701 -1.507 0.532", "H 1.583 2.576 -0.177", "H -1.940 -0.796 -1.060", "H 4.561 -0.809 -1.777", "H 3.010 -0.774 -1.930", "H 3.472 -0.547 1.643", "H 3.328 -0.284 0.101", "H -0.370 -2.220 1.392", "H -1.872 -2.391 1.737"]}, "run_times": ["search by a learned potential (OrbMol-v2) plus a model of solvation (31 atoms): 1,168 s on 32 vCPUs (AMD EPYC).", "convergence of saddles, with the descents to their ends, by B3LYP-D4 in C-PCM water, in PySCF, 10 runs (31 atoms): 428 to 1,714 s each on 16 vCPUs (AMD EPYC, Intel Xeon).", "relaxation of the lowest candidates by B3LYP-D4 in C-PCM water, in PySCF, 7 runs (31 atoms): 540 to 738 s each on 16 vCPUs (AMD EPYC, Intel Xeon).", "vibrations by B3LYP-D4 in C-PCM water, in PySCF, 14 runs (31 atoms): 768 to 1,444 s each on 32 vCPUs (AMD EPYC, Intel Xeon).", "def2-TZVPD single points in PySCF, in four functionals in SMD water, and in ωB97M-V also in C-PCM and a vacuum, 17 runs (31 atoms): 537 to 1,001 s each on 8 vCPUs (AMD EPYC, Intel Xeon).", "search by a learned potential (OrbMol-v2) plus a model of solvation, 3 runs (14 to 17 atoms): 66 to 428 s each on 16 vCPUs (AMD EPYC, Intel Xeon).", "relaxation of the lowest candidates by B3LYP-D4 in C-PCM water, in PySCF, 4 runs (6 to 17 atoms): 17 to 276 s each on 4 vCPUs (AMD EPYC).", "vibrations by B3LYP-D4 in C-PCM water, in PySCF, 3 runs (14 to 17 atoms): 98 to 212 s each on 16 vCPUs (AMD EPYC, Intel Xeon).", "search by a learned potential (OrbMol-v2) plus a model of solvation, 2 runs (6 to 8 atoms): 18 to 161 s each on 4 vCPUs (AMD EPYC).", "vibrations by B3LYP-D4 in C-PCM water, in PySCF, 2 runs (6 to 8 atoms): 21 to 79 s each on 4 vCPUs (AMD EPYC).", "relaxation of the lowest candidates by B3LYP-D4 in C-PCM water, in PySCF (16 atoms): 210 s on 8 vCPUs (AMD EPYC).", "def2-TZVPD single points in PySCF, in four functionals in SMD water, and in ωB97M-V also in C-PCM and a vacuum, 5 runs (6 to 17 atoms): 39 to 253 s each on 4 vCPUs (AMD EPYC)."]}